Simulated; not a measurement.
{"formula": "Ca3MgPt3", "space_group": "Cmcm", "property": "optical response and colour of a metal", "method": {"name": "r²SCAN", "program": "dft", "known_error": "In our tests on 21 metals, its reflectance near 633 nm missed the measured one by 4 percentage points in the median, but by 19 to 28 in copper, TiN and AuAl₂, and in an earlier test by 38 in VN."}, "notes": ["The spectrum is that of independent particles, without local fields or spin–orbit coupling. The free electrons' damping isn't calculated, but taken as 0.1 eV. The transitions between bands are smeared by 0.1 eV, and their lifetimes, which would smooth peaks and dips, are left out.", "A reflectance is a flat surface's at normal incidence, and the colour is that of its mirror reflection in daylight. They and ε are means over polarisations. The film is free-standing and has that mean ε, and the sunlight is AM1.5G. The sphere is far smaller than the wavelength, and a value for a range is a mean over photon energy. The dip is the lowest clear local minimum from 390 to 750 nm, and its place is only rough.", "The lowest plasmon is taken as the first energy at which ε₁ rises through zero with an ε₂ under 2, or under 5 if that zero is sharp. The strongest peak of energy loss can lie far higher. Over 8 eV ε₁ often grazes zero, so the plasmon can be many eV wide, and another zero could have counted. Its energy hasn't been tested against measurement."], "values": {"unscreened_plasma_energy_of_free_electrons_eV": 3.63, "least_unscreened_plasma_energy_over_polarisations_eV": 3.34, "polarisation_of_plasmon_and_onset": "along c", "lowest_plasmon_eV": 8.4, "interband_onset_eV": null, "reflectance_percent": {"450 nm": 35, "550 nm": 44, "633 nm": 52, "650 nm": 53}, "permittivity_at_633_nm": {"ε1": -3.3, "ε2": 11}, "dip_in_reflectance": {"wavelength_nm": 460, "reflectance_percent": 34}, "interband_ε2": {"0.5 eV": 48, "0.75 eV": 34, "1 eV": 32, "1.25 eV": 23, "1.5 eV": 14, "2 eV": 11, "3 eV": 10, "5 eV": 5.5}, "plasmonic_quality_−ε1/ε2_at_633_nm": 0.31, "colour_CIELAB": {"L*": 73, "a*": 6, "b*": 11, "C*": 12}, "sunlight_absorbed_by_an_opaque_piece_percent": 44, "daylight_through_a_10_nm_film_percent": 46, "width_of_hyperbolic_range_eV": 0.0, "absorption_of_a_small_sphere_in_water_um2_per_um3": {"400 to 700 nm": 25, "700 to 1350 nm": 7.2}, "mean_interband_ε2_from_800_to_2500_nm": 29}, "structure": {"cell": {"a": 4.284, "b": 10.453, "c": 14.023}, "sites": [["Ca", "4c", 0, 0.0131, 0.25], ["Ca", "8f", 0, 0.2943, 0.1073], ["Mg", "4a", 0, 0, 0], ["Pt", "4c", 0, 0.7189, 0.25], ["Pt", "8f", 0, 0.4146, 0.5878]], "relaxed_in": "r²SCAN", "starting_structure": "a calculated one from the Alexandria database"}, "ground_state": {"method": "r²SCAN", "program": "dft", "energy_above_hull_meV_per_atom": 0, "magnetic_order": "none"}, "notes_on_the_results": {"notes": ["The free electrons' plasma energy is 3.63 eV (3.7 along a, 3.3 along b and 3.8 along c). The plasmon is given for light polarised along c, where the crystal conducts best. That polarisation's ε₁ first rises through zero at 7.72 eV, but with an ε₂ of 2.2 that is too damped to count as a plasmon. With such a loss a zero counts only if its width is under a fifth of its energy, and this one's width is 5.69 eV. The lowest zero that is sharp, or has little loss, is the plasmon at 8.40 eV.", "Up to 8 eV, the mean ε₂ of the transitions between bands has a local peak of 10 at 3.0 eV. For light polarised along c, the ε₂ of the transitions between bands is already over 1 at 0.3 eV, the lowest energy that is looked at, so no onset is given. A clear window, in which it stays under 1 just above the plasmon, is looked for only where the plasmon lies under 5 eV.", "At 633 nm, depending on the polarisation, it reflects 53% along a, 48% along b and 55% along c, a contrast of 7 points.", "The absorption of a small sphere of it in water has no strong, clear peak between 0.5 and 5 eV, but rises to 85 μm² per μm³ by 5 eV. The sphere's plasmon needs ε₁ near −3.5 and a small ε₂.", "From 2.25 eV to 4.75 eV, ε₁ is negative for one polarisation and positive for another, and that is the widest of several such stretches. But to count as hyperbolic it has to be larger in size than ε₂ in both, and no such range is 0.05 eV wide. Within that stretch it comes nearest at 2.44 eV, where ε is 2.5 + 3.9i along a, −0.19 + 8.7i along b and −4.4 + 7.2i along c."]}, "run_times": {"this_property": ["r²SCAN single point with independent-particle optics (14 atoms, 240 k-points, 120-point k-mesh for the optics, 245 bands, k·p interpolation between the k-points): 76 s on 16 vCPUs (AMD EPYC)."]}}